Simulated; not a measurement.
{"formula": "K2CoSe2", "space_group": "Ibam", "property": "Bader charges", "method": {"name": "r²SCAN+rVV10, with Bader's analysis of the density", "program": "our DFT code", "known_error": "In our tests on over 100 crystals, our DFT code's and VASP's mean charges of an element differed by 0.01 e in the median, and by about 0.3 e at most, in perchlorates, where our DFT code's match a calculation with all the electrons."}, "notes": ["A Bader charge is not an oxidation state: in a salt it's usually smaller, and in an alloy it also counts how the atoms share the space.", "Our own script averages the atoms' charges, and gives any maximum of the density on a bond between two like atoms of a non-metal or metalloid to those atoms.", "The remaining notes are on the crystal's structure and ground state.", "Without a U, the gap in r²SCAN+rVV10 of a compound with moments on an open d shell can be several times too narrow.", "r²SCAN+rVV10 can choose the wrong magnetic order, or give one to a crystal that really has none."], "values": {"mean_charges_e": {"K": 0.8, "Co": 0.71, "Se": -1.15}, "mean_basin_volumes_Å3": {"K": 22.5, "Co": 13.5, "Se": 41.2}}, "structure": {"cell": {"a": 6.852, "b": 13.048, "c": 6.302}, "sites": [["K", "8j", 0.1692, 0.3551, 0], ["Co", "4a", 0, 0, 0.25], ["Se", "8j", 0.1871, 0.1033, 0]], "relaxed_in": "r²SCAN+rVV10", "starting_structure": "a calculated one from the Materials Project"}, "ground_state": {"method": "r²SCAN+rVV10", "program": "our DFT code", "energy_above_hull_meV_per_atom": 0, "magnetic_order": "antiferromagnetic"}, "run_times": {"this_property": ["Our DFT code, r²SCAN+rVV10 single point with Bader charges (10 atoms, 128 k-points, spin-polarised): 41 s on 16 vCPUs (AMD EPYC)."]}}